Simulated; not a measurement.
{"formula": "Pu2Br2F3", "space_group": "C2/m", "property": "electric field gradients and quadrupole couplings", "method": {"name": "r²SCAN+U (U = 1 eV on Pu)", "program": "dft", "known_error": "In our tests on 74 crystals, none a known magnet or with a U, 83 quadrupole couplings lay typically 10% from the measured ones, but small ones can be far off, and in four salts with nearly degenerate d orbitals Fe's Mössbauer splittings were mostly 1.6 to 3 times too large."}, "notes": ["The gradients are for atoms at rest. Vzz is the tensor's principal value of largest size. A coupling is the size of eQVzz/h, for the isotope's tabulated quadrupole moment Q (Stone, IAEA, INDC(NDS)-0833, 2021). A site's number counts its element's sites in the structure's order.", "Spin–orbit coupling is left out, which can move the gradients at and beside Pu. In our tests it moved some heavy elements' by next to nothing, and Bi's in Bi₂Se₃ by over half.", "The gradients are those of the magnetic state, whose order, uneven filling of the orbitals or slight distortion can give a site a gradient or an asymmetry that the structure's symmetry forbids. Where it makes a site's atoms differ, the largest is given. An NQR line leaves out the hyperfine field of that order, which would split it.", "The remaining notes are on the crystal's structure and ground state.", "r²SCAN+U can choose the wrong magnetic order, or give one to a crystal that really has none."], "caution": "Some of these results are doubtful; see the notes after them.", "values": {"sites": {"Pu": {"Vzz_1e21_V_per_m2": null}, "Br": {"Vzz_1e21_V_per_m2": 11.8, "asymmetry": 0.19, "Vzz_axis": "towards a neighbouring F", "isotope": "79Br", "quadrupole_coupling_size_MHz": 88.0, "highest_NQR_line_MHz": 44.3}, "F1": {"Vzz_1e21_V_per_m2": -6.44, "asymmetry": 0.23}, "F2": {"Vzz_1e21_V_per_m2": -3.57, "asymmetry": 0.38}}}, "structure": {"cell": {"a": 10.988, "b": 3.97, "c": 7.229, "beta": 116.68}, "sites": [["Pu", "4i", 0.351, 0, 0.7746], ["Br", "4i", 0.368, 0, 0.2189], ["F", "2a", 0, 0, 0], ["F", "4i", 0.1648, 0, 0.4261]], "relaxed_in": "r²SCAN+U (U = 1 eV on Pu)", "starting_structure": "a calculated one from the Alexandria database"}, "ground_state": {"method": "r²SCAN+U", "program": "dft", "energy_above_hull_meV_per_atom": 37, "magnetic_order": "antiferromagnetic"}, "notes_on_the_results": {"notes": ["In 10²¹ V/m², Vzz comes out as +25.4 (asymmetry 0.80) at Pu. That isn't given as a value, since the f shell may be partly filled, and this calculation can't be relied on for which of its orbitals are filled.", "By Löwdin's projections, Br's p orbital along the axis of Vzz holds 1.69 electrons, and the two across it 1.80 each on average. These counts move charge from anions to cations, so they compare only between sites with like neighbours, and to about 0.03 electron. In our tests an imbalance of under 0.2 electron followed the gradient poorly.", "Where the asymmetry is near 1, Vzz's sign and axis say little.", "The remaining notes are on the crystal's structure and ground state.", "The ground state's moments on plutonium are the spins alone, without the orbital moments that spin–orbit coupling brings. The real moments on plutonium, and their order, may be quite different, or they may vanish.", "The electrons with a U may settle in several states, and this is the lowest that a search found in this cell."]}, "run_times": {"this_property": ["r²SCAN+U single point with electric field gradients (28 atoms, 72 k-points, spin-polarised): 91 s on 16 vCPUs (Intel Xeon).", "r²SCAN+U single point (28 atoms, 72 k-points, spin-polarised): 2.3 min on 16 vCPUs (Intel Xeon).", "Together these used 61 vCPU-minutes."]}}